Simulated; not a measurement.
{"formula": "CaLa2Pt2", "space_group": "P4/mbm", "property": "electric field gradients and quadrupole couplings", "method": {"name": "r²SCAN", "program": "dft", "known_error": "These runs use's own PAW data, which differ from the ground state's."}, "notes": ["The gradients are for atoms at rest. Vzz is the tensor's principal value of largest size. A coupling is the size of eQVzz/h, for the isotope's tabulated quadrupole moment Q (Stone, IAEA, INDC(NDS)-0833, 2021).", "Spin–orbit coupling is left out, which can move the gradients at and beside Pt. In our tests it moved some heavy elements' by next to nothing, and Bi's in Bi₂Se₃ by over half.", "We haven't compared a gradient at Pt with measurement, so the known error doesn't cover it."], "caution": "Some of these results are doubtful; see the notes after them.", "values": {"sites": {"Ca": {"Vzz_1e21_V_per_m2": 2.19, "asymmetry": 0.0, "isotope": "43Ca", "quadrupole_coupling_size_MHz": 2.16, "highest_NQR_line_MHz": 0.463}, "La": {"Vzz_1e21_V_per_m2": 6.67, "asymmetry": 0.77, "isotope": "139La", "quadrupole_coupling_size_MHz": 33.2, "highest_NQR_line_MHz": 6.68}, "Pt": {"Vzz_1e21_V_per_m2": 5.04, "asymmetry": 0.77, "Vzz_axis": "along c"}}}, "structure": {"cell": {"a": 8.047, "c": 4.102}, "sites": [["Ca", "2a", 0, 0, 0], ["La", "4h", 0.1595, 0.6595, 0.5], ["Pt", "4g", 0.3605, 0.8605, 0]], "relaxed_in": "r²SCAN", "starting_structure": "a calculated one from the Open Quantum Materials Database"}, "ground_state": {"method": "r²SCAN", "program": "dft", "energy_above_hull_meV_per_atom": 18, "magnetic_order": "none"}, "notes_on_the_results": {"notes": ["By Löwdin's projections in the DFT code, Pt's d orbitals hold 9.07 electrons, and dxy + dx²−y² − (dxz + dyz)/2 − dz² is +0.02, with z along the axis of Vzz. These counts move charge from anions to cations, so they compare only between sites with like neighbours, and to about 0.03 electron. A positive imbalance makes Vzz more positive, but uneven p orbitals, which aren't counted, often outweigh it.", "The gradient at Pt is what is left of large parts that cancel.", "At Ca and La, a coarser mesh of k-points may change the gradient by up to a quarter, or by 0.04 × 10²¹ V/m² where it is small."]}, "run_times": {"this_property": ["r²SCAN single point with electric field gradients (10 atoms, 1,400 k-points): 1.7 min on 4 vCPUs (Intel Xeon).", "r²SCAN single point with electric field gradients on a coarser k-mesh as a check (10 atoms, 704 k-points): 1.9 min on 4 vCPUs (Intel Xeon).", "r²SCAN single point (10 atoms, 350 k-points): 36 s on 4 vCPUs (AMD EPYC).", "Together these used 17 vCPU-minutes."]}}